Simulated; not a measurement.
{"formula": "CsCdInI4", "space_group": "P2_1/m", "property": "orbital make-up of the electronic states", "method": {"name": "r²SCAN+rVV10, with Löwdin's projections of the states", "program": "our DFT code", "known_error": "In our tests on 61 crystals, our DFT code and VASP agreed within 0.05 eV on a centre and 1 point on a share nine times in ten, but another choice of orbitals often changes a share by 10 to 60% of itself, and typically moves a centre by 0.1 eV, or by 0.3 for an early metal's d and 0.7 for a metal's p."}, "notes": ["Our DFT code projects the states on free atoms' orbitals, made orthogonal by Löwdin's method, and our own script averages over energy, so counts and shares are approximate.", "A shell's centre is the mean energy of the middle 80% of its filled states, over all its element's atoms, and its marks are the means around their 10% and 90% points. Its count includes its share of the bonds, so a formally empty shell has one too.", "In our tests against measurement (in arXiv:1505.05245 and arXiv:2007.11150), r²SCAN put the d states of Zn and Cd 1.6 to 3.2 eV too high.", "Energies are from the valence-band top, and states are counted down to −17 eV. A shell may have gaps between its marks, so its centre is a mean and needn't be a level. Weight in a distant band can pull a mark far out, and the centre too.", "The shares of the highest filled and the lowest empty state are means over any states that are degenerate with them. Those within 0.3 eV can differ, since a flatter band nearby can outweigh that state.", "The empty d shell of Cs isn't projected on, so the other atoms' shares take in part of that weight.", "These states are calculated without spin–orbit coupling, which would split Cs 5p, I 5p and In 5p.", "The remaining notes are on the crystal's structure and ground state.", "The gap of a halide in r²SCAN+rVV10 is typically 25 to 35% too narrow, by our tests."], "caution": "Some of these results are doubtful; see the notes after them.", "values": {"filled_shells": {"Cs 5p": {"electrons_per_atom": 6.0, "centre_eV": -8.04, "lower_mark_eV": -8.2, "upper_mark_eV": -8.0}, "Cd 4d": {"electrons_per_atom": 10.0, "centre_eV": -8.28, "lower_mark_eV": -8.4, "upper_mark_eV": -8.2}, "In 5s": {"electrons_per_atom": 2.0, "centre_eV": -2.7, "lower_mark_eV": -4.3, "upper_mark_eV": -0.3}, "In 5p": {"electrons_per_atom": 1.0, "centre_eV": null, "lower_mark_eV": null, "upper_mark_eV": -1.1}, "I 5p": {"electrons_per_atom": 5.5, "centre_eV": -1.76, "lower_mark_eV": -3.5, "upper_mark_eV": -0.8}}, "shares_within_0.3_eV_of_the_valence_band_top_percent": {"I 5p": 62, "In 5s": 34, "In 5p": 3, "the rest": 2}, "shares_within_0.3_eV_of_the_conduction_band_bottom_percent": {"I 5p": 26, "In 5p": 11, "the rest": 64}, "shares_of_the_highest_filled_state_percent": {"I 5p": 61, "In 5s": 35, "In 5p": 2, "the rest": 2}, "shares_of_the_lowest_empty_state_percent": {"I 5p": 24, "In 5s": 1, "the rest": 75}}, "structure": {"cell": {"a": 7.042, "b": 8.302, "c": 11.287, "beta": 113.25}, "sites": [["Cs", "2e", 0.2653, 0.25, 0.0714], ["Cd", "2e", 0.8011, 0.25, 0.6946], ["In", "2e", 0.1595, 0.25, 0.5061], ["I", "2e", 0.5716, 0.25, 0.4306], ["I", "2e", 0.6256, 0.25, 0.8741], ["I", "4f", 0.0631, 0.5183, 0.7533]], "relaxed_in": "r²SCAN+rVV10", "starting_structure": "a calculated one from the Alexandria database"}, "ground_state": {"method": "r²SCAN+rVV10", "program": "our DFT code", "energy_above_hull_meV_per_atom": 28, "magnetic_order": "none"}, "notes_on_the_results": {"notes": ["Part of In 5p lies far down, among the s bands, which pull its lower mark down to −12.2 eV, and can pull its centre too, which comes out at −3.53 eV, so neither is given as a value.", "The highest energy at which Cs 5p holds most of the states is −7.96 eV, and the next band begins 3.40 eV above that.", "The rest of the states lies in shells that aren't named, such as most elements' outer s, or in no orbital, as between the atoms. At the conduction-band bottom it is so large that the named shells are a poor description. Most metals' empty p shells aren't projected on, so their neighbours' counts and shares take in part of that weight.", "The remaining notes are on the crystal's structure and ground state.", "The crystal's relaxation moved far from the starting structure."]}, "run_times": {"this_property": ["Our DFT code, r²SCAN+rVV10 single point with density of states (14 atoms, 36 k-points, 336-point k-mesh for the density of states): 1.8 min on 16 vCPUs (Intel Xeon)."]}}